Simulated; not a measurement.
{"formula": "Li2(NH3)8Te2", "space_group": "P-1", "property": "Bader charges", "method": {"name": "r²SCAN+rVV10, with Bader's analysis of the density", "program": "our DFT code", "known_error": "In our tests on over 100 crystals, our DFT code's and VASP's mean charges of an element differed by 0.01 e in the median, and by about 0.3 e at most, in perchlorates, where our DFT code's match a calculation with all the electrons."}, "notes": ["A Bader charge is not an oxidation state: in a salt it's usually smaller, and in an alloy it also counts how the atoms share the space.", "Our own script averages the atoms' charges, and gives any maximum of the density on a bond between two like atoms of a non-metal or metalloid to those atoms.", "The values leave out spin–orbit coupling.", "The remaining notes are on the crystal's structure and ground state.", "With spin–orbit coupling a gap in r²SCAN+rVV10 is usually too narrow, so it needn't be nearer the real one than the gap without."], "caution": "The crystal's structure or ground state is in some doubt; see the notes after the results.", "structure": {"cell": {"a": 6.648, "b": 7.193, "c": 8.372, "alpha": 77.09, "beta": 66.33, "gamma": 86.26}, "sites": [["Li", "2i", 0.2021, 0.419, 0.2074], ["N", "2i", 0.0469, 0.6879, 0.5522], ["N", "2i", 0.092, 0.6607, 0.0799], ["N", "2i", 0.2631, 0.1674, 0.1141], ["N", "2i", 0.4713, 0.4829, 0.2519], ["H", "2i", 0.0284, 0.7274, 0.1847], ["H", "2i", -0.0392, 0.6382, 0.0525], ["H", "2i", 0.0355, 0.2285, 0.5166], ["H", "2i", 0.1146, 0.0959, 0.1716], ["H", "2i", 0.1434, 0.6033, 0.4708], ["H", "2i", 0.1516, 0.7781, 0.5623], ["H", "2i", 0.1874, 0.7622, -0.027], ["H", "2i", 0.3359, 0.1439, 0.9878], ["H", "2i", 0.356, 0.0969, 0.1801], ["H", "2i", 0.3941, 0.5303, 0.8589], ["H", "2i", 0.4972, 0.6059, 0.2836], ["H", "2i", 0.4767, 0.3738, 0.3521], ["Te", "2i", 0.3546, 0.0573, 0.6528]], "relaxed_in": "r²SCAN+rVV10", "starting_structure": "a measured one from the Crystallography Open Database"}, "values": {"mean_charges_e": {"Li": 0.89, "N": -1.22, "H": 0.39, "Te": -0.65}, "mean_basin_volumes_Å3": {"Li": 3.2, "N": 19.2, "H": 4.2, "Te": 47.7}}, "ground_state": {"method": "r²SCAN+rVV10", "program": "our DFT code", "energy_above_hull_meV_per_atom": 0, "magnetic_order": "none"}, "notes_on_the_results": {"notes": ["The remaining notes are on the crystal's structure and ground state.", "In our tests on crystals of molecules, so narrow a gap in r²SCAN+rVV10 was typically 25 to 40% narrower than HSE06's, which may itself be too narrow."]}, "run_times": {"this_property": ["Our DFT code, r²SCAN+rVV10 single point with Bader charges (36 atoms, 112 k-points): 18 s on 16 vCPUs (AMD EPYC)."]}}